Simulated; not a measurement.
{"material": "amorphous Y₀.₉Ge₀.₁O₁.₅₅ on GaN", "family": "amorphous insulators on GaN and silicon carbide", "design": {"channel": "GaN", "host": "Y", "guest": "Ge", "share": 0.1, "nitrogen": 0}, "what": "one cell of amorphous Y₀.₉Ge₀.₁O₁.₅₅", "formula": "Y36Ge4O62", "method": "Quenched from the melt with the learned potential PET-MAD, which also gave the vibrations, and relaxed with its cell in r²SCAN (our DFT code). The gap with vibrations is from one snapshot, so its difference from the gap at rest is noisy. A gap is at Γ. It passes over one filled level for every 20 anions, and up to as many empty ones that are spread over fewer than ten atoms. The optical permittivity is from r²SCAN in VASP.", "check_against_measurements": {"summary": "Barriers for holes were compared with 18 photoemission values from three groups, mostly of simple oxides on GaN. A change of insulator within one group's values was 0.63 eV off, against 1.03 eV for predicting no change, but among the metal oxides alone it was hardly better than predicting no change. Barriers for electrons failed the same check (1.6 eV off, no better than no change), and oxynitrides, the interface's own dipole and the other properties are unchecked.", "properties": {"barrier for holes": {"bar": "missed, with an error in a change of 0.63 eV, where 0.5 was allowed and predicting no change gives 1.03", "least_change_taken_as_resolved": "0.65 eV"}}, "failed": {"barrier for electrons": "an error in a change of 1.63 eV, against a bar of 0.50 and 1.60 for predicting no change"}}, "known_limit": "Against 12 measured cases on GaN and SiC, ten of this method's conduction edges were within about 0.8 eV, as often high as low. MgO's was about 3 eV too low, and that of an oxide of Al and Ti 1.5 eV too high. So a change in the barrier for electrons between insulators was no better than predicting none.", "caveats": ["By our own rule, a cell is partly crystallised if its cations' strongest Bragg peak is over half a perfect crystal's. Glassy ones have 0.15 to 0.4 of it, and some lie between.", "The hybrid's gaps of these glasses can miss those of real films by about 2 eV either way. Silica's is 9.9 eV against a measured 8.9 (Afanas'ev and Stesmans, 2000), and MgO's barriers on GaN are 2.3 eV for holes and 0.1 for electrons, against a measured 1.2 and 2.8 (Supardan and colleagues, 2019)."], "quench_ps": 13.8, "partly_crystallised": false, "density_g_cm3": 4.918, "optical_permittivity_zz": 3.708, "gap_ev": {"r2scan": 4.164, "hse06": 5.16, "dielectric_dependent_pbe0": 6.074, "dielectric_dependent_pbe0_with_vibrations": 5.802}, "cations": {"Ge": {"anions_around": 4.25, "median_bond_angstrom": 1.779}, "Y": {"anions_around": 6.25, "median_bond_angstrom": 2.276}}, "largest_force_left_ev_angstrom": 0.022, "structure_from_learned_potential": {"lattice_angstrom": [[11.521, 0.0, 0.0], [0.0, 11.521, 0.0], [0.0, 0.0, 11.521]], "sites_fractional": [["Ge", 0.921, 0.4672, 0.2583], ["O", 0.9007, 0.3778, 0.627], ["Y", 0.2323, 0.1001, 0.7029], ["Y", 0.2182, 0.6037, 0.3773], ["Y", 0.253, 0.4798, 0.689], ["O", 0.2664, 0.7929, 0.0018], ["O", 0.1856, 0.6617, 0.7564], ["Y", 0.2524, 0.8984, 0.1601], ["O", 0.88, 0.3181, 0.8774], ["O", 0.4268, 0.0676, 0.775], ["O", 0.6269, 0.7441, 0.9329], ["Y", 0.029, 0.7075, 0.1542], ["O", 0.2482, 0.1117, 0.5158], ["O", 0.633, 0.5062, 0.9018], ["O", 0.3755, 0.2466, 0.032], ["Y", 0.0173, 0.2904, 0.7382], ["Y", 0.5617, 0.9266, 0.1669], ["Y", 0.7067, 0.013, 0.4242], ["Ge", 0.4837, 0.5839, 0.1867], ["Y", 0.512, 0.124, 0.9582], ["O", 0.6302, 0.3531, 0.3947], ["Y", 0.74, 0.7304, 0.5873], ["O", 0.1926, 0.7401, 0.2478], ["O", 0.3376, 0.6611, 0.5236], ["Y", 0.755, 0.8776, 0.9121], ["O", 0.7224, 0.8982, 0.2716], ["O", 0.206, 0.2878, 0.6817], ["O", 0.8728, 0.8811, 0.5277], ["Y", 0.0346, 0.9869, 0.9255], ["Y", 0.7895, 0.1865, 0.986], ["O", 0.5717, 0.4623, 0.1572], ["Y", 0.9743, 0.5297, 0.5279], ["Y", 0.4645, 0.7631, 0.4197], ["Y", 0.033, 0.0851, 0.4737], ["O", 0.087, 0.6924, 0.5034], ["Y", 0.5244, 0.6451, 0.8101], ["O", 0.9234, 0.0756, 0.315], ["Y", 0.8874, 0.9489, 0.1806], ["Y", 0.0007, 0.4304, 0.9835], ["O", 0.1295, 0.2953, 0.0484], ["Y", 0.5449, 0.2744, 0.2502], ["O", 0.8646, 0.5596, 0.9168], ["O", 0.5508, 0.1001, 0.5463], ["Y", 0.8705, 0.9932, 0.6854], ["O", 0.8303, 0.7856, 0.0724], ["O", 0.9415, 0.8479, 0.8265], ["O", 0.8256, 0.119, 0.5402], ["O", 0.428, 0.8022, 0.7602], ["Y", 0.4067, 0.058, 0.41], ["Y", 0.2488, 0.2964, 0.4695], ["O", 0.3829, 0.5105, 0.8347], ["O", 0.8684, 0.6737, 0.4519], ["O", 0.6572, 0.3615, 0.6294], ["O", 0.6292, 0.5942, 0.6664], ["O", 0.9358, 0.1016, 0.0695], ["Y", 0.5251, 0.9377, 0.656], ["O", 0.0982, 0.9073, 0.4794], ["O", 0.1612, 0.4684, 0.5121], ["O", 0.6675, 0.0135, 0.0185], ["Y", 0.7676, 0.4663, 0.7641], ["Y", 0.5092, 0.2481, 0.6675], ["O", 0.5547, 0.2687, 0.8436], ["O", 0.8787, 0.6119, 0.6803], ["O", 0.203, 0.0975, 0.9156], ["O", 0.4088, 0.899, 0.2863], ["O", 0.0801, 0.6058, 0.0022], ["O", 0.8493, 0.057, 0.86], ["O", 0.191, 0.9229, 0.7606], ["Y", 0.7789, 0.2985, 0.5006], ["O", 0.5793, 0.7074, 0.1882], ["Y", 0.7529, 0.7131, 0.3026], ["Ge", 0.2361, 0.1864, 0.0385], ["O", 0.0583, 0.8921, 0.0882], ["Y", 0.2567, 0.6194, 0.9431], ["O", 0.3963, 0.5686, 0.0632], ["Y", 0.0346, 0.2018, 0.2078], ["O", 0.4156, 0.9805, 0.0465], ["O", 0.6273, 0.6474, 0.4323], ["O", 0.6159, 0.8645, 0.498], ["Y", 0.3364, 0.9114, 0.8807], ["O", 0.8418, 0.5805, 0.1921], ["O", 0.2023, 0.0983, 0.1605], ["Y", 0.725, 0.6151, 0.0321], ["O", 0.4043, 0.3872, 0.5832], ["O", 0.5759, 0.0838, 0.2939], ["O", 0.7055, 0.8866, 0.7208], ["O", 0.0878, 0.2417, 0.3834], ["Y", 0.5521, 0.4873, 0.5077], ["O", 0.919, 0.3546, 0.1554], ["O", 0.0344, 0.1044, 0.6784], ["Ge", 0.985, 0.8009, 0.4508], ["O", 0.3806, 0.901, 0.5346], ["O", 0.0562, 0.5368, 0.2744], ["Y", 0.4979, 0.4009, 0.9746], ["O", 0.0886, 0.453, 0.8125], ["O", 0.3841, 0.2413, 0.347], ["O", 0.4096, 0.58, 0.3194], ["Y", 0.2307, 0.7976, 0.6134], ["O", 0.6179, 0.2463, 0.0681], ["O", 0.8761, 0.4252, 0.3946], ["Y", 0.9982, 0.6646, 0.8185], ["O", 0.9475, 0.8085, 0.3005]]}, "structure_after_r2scan": {"lattice_angstrom": [[11.201, 0.118, -0.187], [0.118, 11.664, 0.144], [-0.187, 0.144, 11.593]], "sites_fractional": [["Ge", 0.9274, 0.4688, 0.2608], ["O", 0.9125, 0.3811, 0.6337], ["Y", 0.2322, 0.0958, 0.7118], ["Y", 0.2278, 0.5949, 0.3769], ["Y", 0.2539, 0.466, 0.6983], ["O", 0.2872, 0.7684, 0.008], ["O", 0.185, 0.6562, 0.7555], ["Y", 0.2548, 0.8923, 0.1503], ["O", 0.8769, 0.3255, 0.8825], ["O", 0.4271, 0.0532, 0.7833], ["O", 0.6099, 0.7463, 0.9248], ["Y", 0.0339, 0.7056, 0.1571], ["O", 0.2457, 0.1099, 0.5229], ["O", 0.6348, 0.5044, 0.8957], ["O", 0.3586, 0.2518, 0.9962], ["Y", 0.025, 0.2809, 0.7582], ["Y", 0.559, 0.9329, 0.1698], ["Y", 0.718, 0.0122, 0.4198], ["Ge", 0.4878, 0.5796, 0.1897], ["Y", 0.4974, 0.1225, 0.9565], ["O", 0.6302, 0.3547, 0.3965], ["Y", 0.7403, 0.7331, 0.5822], ["O", 0.2076, 0.7348, 0.2494], ["O", 0.3548, 0.6572, 0.518], ["Y", 0.7459, 0.88, 0.9109], ["O", 0.7233, 0.8958, 0.2719], ["O", 0.2071, 0.2829, 0.6793], ["O", 0.8746, 0.8868, 0.5247], ["Y", 0.0355, 0.9952, 0.9261], ["Y", 0.772, 0.1905, 0.9717], ["O", 0.6053, 0.49, 0.1439], ["Y", 0.9806, 0.535, 0.5348], ["Y", 0.4668, 0.7682, 0.4076], ["Y", 0.032, 0.0814, 0.4781], ["O", 0.0979, 0.6898, 0.4964], ["Y", 0.5224, 0.6375, 0.7964], ["O", 0.9178, 0.0678, 0.3157], ["Y", 0.8853, 0.949, 0.1756], ["Y", 0.9948, 0.4365, 0.9904], ["O", 0.1282, 0.3154, 0.0778], ["Y", 0.5409, 0.2709, 0.2603], ["O", 0.862, 0.5689, 0.9117], ["O", 0.5442, 0.1008, 0.551], ["Y", 0.8674, 0.9934, 0.6864], ["O", 0.8183, 0.7884, 0.0733], ["O", 0.9364, 0.855, 0.8299], ["O", 0.825, 0.1233, 0.5368], ["O", 0.4182, 0.792, 0.7366], ["Y", 0.4018, 0.0588, 0.4112], ["Y", 0.2426, 0.2937, 0.4759], ["O", 0.3881, 0.5048, 0.8393], ["O", 0.8728, 0.6822, 0.4521], ["O", 0.6654, 0.3641, 0.6278], ["O", 0.6322, 0.5939, 0.6595], ["O", 0.9236, 0.1054, 0.0695], ["Y", 0.5219, 0.9366, 0.649], ["O", 0.1042, 0.904, 0.4904], ["O", 0.1669, 0.4686, 0.5169], ["O", 0.6606, 0.0146, 0.0183], ["Y", 0.7749, 0.4693, 0.7609], ["Y", 0.526, 0.2482, 0.6679], ["O", 0.5863, 0.2511, 0.8478], ["O", 0.8855, 0.6178, 0.68], ["O", 0.1437, 0.1598, 0.8914], ["O", 0.4037, 0.9129, 0.2836], ["O", 0.0758, 0.6104, 0.003], ["O", 0.8394, 0.0616, 0.8546], ["O", 0.1903, 0.9359, 0.8088], ["Y", 0.7906, 0.3055, 0.5019], ["O", 0.5548, 0.7187, 0.1988], ["Y", 0.7553, 0.7121, 0.2974], ["Ge", 0.2147, 0.2057, 0.0223], ["O", 0.0583, 0.8871, 0.0855], ["Y", 0.2569, 0.5993, 0.9503], ["O", 0.3861, 0.5333, 0.0822], ["Y", 0.027, 0.1998, 0.207], ["O", 0.4076, 0.9759, 0.0421], ["O", 0.6324, 0.6517, 0.4302], ["O", 0.6131, 0.87, 0.4914], ["Y", 0.3577, 0.8818, 0.8844], ["O", 0.853, 0.5874, 0.1883], ["O", 0.1896, 0.0935, 0.1248], ["Y", 0.7217, 0.6166, 0.0276], ["O", 0.4085, 0.3846, 0.5891], ["O", 0.5755, 0.0867, 0.2963], ["O", 0.703, 0.8821, 0.7173], ["O", 0.0779, 0.2391, 0.3847], ["Y", 0.5469, 0.4923, 0.5018], ["O", 0.912, 0.3576, 0.164], ["O", 0.0321, 0.1002, 0.6769], ["Ge", 0.9899, 0.8027, 0.4506], ["O", 0.3766, 0.898, 0.5252], ["O", 0.0689, 0.5312, 0.2706], ["Y", 0.508, 0.3984, 0.9788], ["O", 0.1047, 0.44, 0.8333], ["O", 0.375, 0.2405, 0.348], ["O", 0.4251, 0.5534, 0.3251], ["Y", 0.2446, 0.7834, 0.6093], ["O", 0.5997, 0.248, 0.0777], ["O", 0.8788, 0.4406, 0.3981], ["Y", 0.9982, 0.6766, 0.8227], ["O", 0.9562, 0.81, 0.2988]]}, "run_times": ["r²SCAN and HSE06 on the channel's crystal in our DFT code (4 atoms): 11 s on 16 vCPUs (Intel Xeon).", "melt, quench and vibrations of the glass with PET-MAD, 6 runs (102 atoms): 1,871 to 2,414 s each on 4 vCPUs (AMD EPYC).", "r²SCAN relaxation of the glass in our DFT code, 6 runs (102 atoms): 98 to 624 s each on 16 vCPUs (AMD EPYC, Intel Xeon).", "levels of the glass in our DFT code, once with HSE06 and twice with dielectric-dependent PBE0, 6 runs (102 atoms): 243 to 531 s each on 16 vCPUs (AMD EPYC, Intel Xeon).", "melt and quench of the insulator on the channel with PET-MAD, 10 runs (279 atoms): 704 to 1,268 s each on 16 vCPUs (AMD EPYC, Intel Xeon).", "r²SCAN relaxation of the stack in our DFT code, 10 runs (369 atoms): 360 to 1,029 s each on 16 vCPUs (Intel Xeon)."]}